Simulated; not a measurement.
{"formula": "HfZrO4", "space_group": "P-1", "property": "core-level binding energy in X-ray photoemission", "of": {"line": "Zr 3d5/2"}, "method": {"name": "HSE06 without the valence electrons' spin–orbit coupling, with a core electron taken out of one atom in a supercell of 48 atoms, and the valence electrons relaxed (ΔSCF)", "program": "dft", "known_error": "In our tests without moments, this calculation in HSE06 put 15 measured lines of elements past Ti too low by 0.4 to 2.8 eV, so only differences between one element's crystals should be set against measurements."}, "notes": ["The hole leaves the supercell charged. The DFT code adds 0.54 eV for its periodic images, with the electrons' permittivity of 4.5 to 4.8 that it gives in r²SCAN.", "Counted from the valence band's top, an energy tells as much of that top as of the atom's charge, and a spectrum that is counted from the Fermi level would lie higher.", "The energies are the calculation's own, with no measured line to set their scale. In the supercell, the DFT code's search for a lower state of the electrons was off. Satellites, vibrations and surfaces are left out.", "The remaining notes are on the crystal's structure and ground state.", "The gap in r²SCAN is typically 20 to 30% too narrow, by our tests."], "structure": {"cell": {"a": 5.134, "b": 5.204, "c": 5.313, "alpha": 89.89, "beta": 80.57, "gamma": 89.85}, "sites": [["Hf", "2i", 0.223, 0.4588, 0.2084], ["Zr", "2i", 0.2246, 0.0427, 0.7095], ["O", "2i", 0.0505, 0.7553, 0.9783], ["O", "2i", 0.052, 0.7404, 0.4781], ["O", "2i", 0.429, 0.1673, 0.3436], ["O", "2i", 0.4319, 0.3343, 0.8448]], "relaxed_in": "r²SCAN", "starting_structure": "an ordered model of a disordered alloy, made by putting other elements into a structure from the Materials Project or the Crystallography Open Database and relaxing it with the learned potential PET-OMat"}, "values": {"binding_energy_from_the_valence_band_top_eV": 178.09, "counted_from": "the valence band's top"}, "ground_state": {"method": "r²SCAN", "program": "dft", "energy_above_hull_meV_per_atom": 0, "magnetic_order": "none"}, "notes_on_the_results": {"notes": ["The same calculation in plain r²SCAN gives 179.96 eV. Part of that difference is the core's own, and alike in all of the element's crystals."]}, "run_times": {"this_property": ["HSE06 single point (12 atoms, 32 k-points): 22 s on 16 vCPUs (Intel Xeon).", "r²SCAN DFPT permittivity and Born charges with their ground state (12 atoms, 72 k-points, further k-points of its own for the field's response): 8 s on 16 vCPUs (AMD EPYC).", "pydefect, image-charge correction: 2 s on 4 vCPUs (AMD EPYC).", "HSE06 ΔSCF core-level binding energy from a ground state and a spin-polarised core-hole run (48 atoms, 8 k-points): 24 min on 16 vCPUs (AMD EPYC).", "r²SCAN single point (12 atoms, 32 k-points): 6 s on 4 vCPUs (AMD EPYC).", "r²SCAN ΔSCF core-level binding energy from a ground state and a spin-polarised core-hole run (48 atoms, 8 k-points): 35 s on 16 vCPUs (AMD EPYC).", "Together these used 6.7 vCPU-hours."]}}